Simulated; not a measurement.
{"formula": "Ba2RhCu2", "space_group": "R-3m", "property": "Bader charges", "method": {"name": "r²SCAN+rVV10, with Bader's analysis of an all-electron density by linearised augmented plane waves (LAPW), on the structure that was relaxed by PAW", "program": "The DFT code, after a first analysis in the DFT code", "known_error": "LAPW is used since a first analysis by PAW showed a very flat density between the atoms. There a small change of the density can create, remove or multiply the electrons outside the atoms, and the DFT code warns that even a small error or strain can change an atom's charge by over 1 e. We give no figure for LAPW's own error, and these values are for one functional, one volume and one k-mesh, and for its default basis. A larger basis can still change or remove a faint maximum."}, "notes": ["A Bader charge is not an oxidation state: in a salt it's usually smaller, and in an alloy it also counts how the atoms share the space.", "Our own script averages the atoms' charges, and gives any maximum of the density on a bond between two like atoms of a non-metal or metalloid to those atoms.", "Electrons between the atoms, as in an electride, count as an atom's unless the density has a maximum there."], "values": {"mean_charges_e": {"Ba": 0.84, "Rh": -0.88, "Cu": -0.29}, "mean_basin_volumes_Å3": {"Ba": 42.6, "Rh": 24.5, "Cu": 16.4}, "electrons_outside_the_atoms_per_formula_unit": 0.22}, "structure": {"cell": {"a": 4.314, "c": 27.882}, "sites": [["Ba", "6c", 0, 0, 0.424], ["Rh", "3a", 0, 0, 0], ["Cu", "6c", 0, 0, 0.3197]], "relaxed_in": "r²SCAN+rVV10", "starting_structure": "a calculated one from the Alexandria database"}, "ground_state": {"method": "r²SCAN+rVV10", "program": "dft", "energy_above_hull_meV_per_atom": 64, "magnetic_order": "none"}, "notes_on_the_results": {"notes": ["The density has maxima away from the nuclei, whose 0.22 electrons per formula unit belong to no atom.", "Those maxima are faint: on the way to a nearby nucleus the density falls by at most 0.15%. The charges of a formula unit's atoms add up to the electrons outside the atoms, and so depend on them too.", "No other run in this record confirms LAPW's figures.", "The basins leave out 5% of the cell, where the density is under 0.001 electrons per bohr³ or belongs to no atom."]}, "run_times": {"this_property": ["r²SCAN+rVV10 single point with Bader charges (5 atoms, 722 k-points): 21 s on 4 vCPUs (AMD EPYC).", "r²SCAN+rVV10 all-electron LAPW single point with Bader charges (5 atoms, 722 k-points): 68 s on 4 vCPUs (Intel Xeon).", "Together these used 5.9 vCPU-minutes."]}}